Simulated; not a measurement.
{"series": "Wet etching of SiF₃–OSiH₃, with 4 further water molecules", "what_changes": "the etchant", "about": "These values are gathered from the members' own records, and the series may have further members that aren't given here. A pair of members is compared in the methods that have both. The methods disagree on it if two put it in opposite orders, each by more than any stated margin, and it's otherwise too close to tell if one is within that margin. Signs are counted likewise. A percentage is null where the mean size is within the margin. Agreement between methods doesn't show that they're right.", "quantities": [{"quantity": "the free-energy barrier at 25 °C, in kJ/mol, as the largest rise from the separate reactants, their complex or an intermediate", "methods_and_checks": ["Each cluster is a free molecule, whose name gives the bond that breaks after a dash, or as atoms 1 and 2 of its SMILES, and one step's rate isn't a film's etch rate. The functionals' values are def2-TZVPD single points by PySCF 2.15.1, in SMD water unless another continuum is named, on B3LYP-D4's structures, which a learned potential proposed, and with B3LYP-D4's vibrations. Any CCSD(T) is Psi4 1.11's DLPNO, with MP2's correction to the basis limit and ωB97M-V's solvation. The separate reactants are the cluster alone, and the etchant with its waters, each at 1 mol/L but for water, which is pure. Every method's barrier is along the path whose top is the lowest found by ωB97M-V, though it may start from a minimum beside that path, and every method's highest free energy is on that same path, which needn't be the lowest by the other methods. These calculations missed their check against measurements. ωB97M-V's barriers are 13 kJ/mol (17%) off on average for molecules in water, and order 49 of 53 clearly different pairs rightly, but its differences are about as far off as the measured ones are large. Against films' etch rates it's 27 kJ/mol (30%) off for Si, Ge and their compounds, and 44 (54%) too low for metals' oxides. It orders only 24 of 35 clear pairs of films rightly, and wrongly makes nitride faster than silica in dilute HF, and Ge slower than Si in H₂O₂.", {"for": ["OH⁻", "H₃O⁺ (hydrolysis)"], "about": "Water's own path also runs in such a bath, so a barrier above water's doesn't mean that this etchant slows the step."}, {"for": ["H₃O⁺ (hydrolysis)"], "about": "H₃O⁺ has to stay beside the bond, and one of its own few waters attacks, so its barrier is probably higher than in a bath. "}], "members": [{"member": "water", "note": "Associative.", "ωB97M-V": 32.4, "PBE0-D3(BJ)": 36.6, "r²SCAN-D4": 30.5, "LC-ωPBE-D3(BJ)": 38.3, "CCSD(T)": 40.8, "ωB97M-V in C-PCM": 39.6}, {"member": "OH⁻", "note": "Associative.", "ωB97M-V": 65.8, "PBE0-D3(BJ)": 64.0, "LC-ωPBE-D3(BJ)": 62.3, "CCSD(T)": 77.1, "ωB97M-V in C-PCM": 66.4}, {"member": "H₃O⁺ (hydrolysis)", "note": "Associative.", "PBE0-D3(BJ)": 53.9, "r²SCAN-D4": 45.5, "LC-ωPBE-D3(BJ)": 53.7, "CCSD(T)": 66.9, "ωB97M-V in C-PCM": 68.6}, {"member": "HF", "note": "Associative.", "ωB97M-V": 26.6, "PBE0-D3(BJ)": 28.4, "r²SCAN-D4": 25.5, "LC-ωPBE-D3(BJ)": 27.9, "CCSD(T)": 30.0, "ωB97M-V in C-PCM": 35.2}, {"member": "F⁻", "note": "Associative. Its record lists a doubt.", "ωB97M-V": 41.4, "PBE0-D3(BJ)": 43.9, "r²SCAN-D4": 36.5, "LC-ωPBE-D3(BJ)": 46.7, "CCSD(T)": 46.4, "ωB97M-V in C-PCM": 42.5}, {"member": "HF₂⁻", "note": "Associative.", "ωB97M-V": 33.1, "PBE0-D3(BJ)": 37.5, "r²SCAN-D4": 31.0, "LC-ωPBE-D3(BJ)": 40.5, "ωB97M-V in C-PCM": 33.4}, {"member": "H₃PO₄", "note": "Associative.", "ωB97M-V": 38.5, "PBE0-D3(BJ)": 46.9, "r²SCAN-D4": 42.1, "LC-ωPBE-D3(BJ)": 39.4, "ωB97M-V in C-PCM": 48.9}]}, {"quantity": "the path's highest free energy above the separate reactants at 25 °C, in kJ/mol", "methods_and_checks": ["Each cluster is a free molecule, whose name gives the bond that breaks after a dash, or as atoms 1 and 2 of its SMILES, and one step's rate isn't a film's etch rate. The functionals' values are def2-TZVPD single points by PySCF 2.15.1, in SMD water unless another continuum is named, on B3LYP-D4's structures, which a learned potential proposed, and with B3LYP-D4's vibrations. Any CCSD(T) is Psi4 1.11's DLPNO, with MP2's correction to the basis limit and ωB97M-V's solvation. The separate reactants are the cluster alone, and the etchant with its waters, each at 1 mol/L but for water, which is pure. Every method's barrier is along the path whose top is the lowest found by ωB97M-V, though it may start from a minimum beside that path, and every method's highest free energy is on that same path, which needn't be the lowest by the other methods. These calculations missed their check against measurements. ωB97M-V's barriers are 13 kJ/mol (17%) off on average for molecules in water, and order 49 of 53 clearly different pairs rightly, but its differences are about as far off as the measured ones are large. Against films' etch rates it's 27 kJ/mol (30%) off for Si, Ge and their compounds, and 44 (54%) too low for metals' oxides. It orders only 24 of 35 clear pairs of films rightly, and wrongly makes nitride faster than silica in dilute HF, and Ge slower than Si in H₂O₂.", {"for": ["OH⁻", "H₃O⁺ (hydrolysis)"], "about": "Water's own path also runs in such a bath, so a barrier above water's doesn't mean that this etchant slows the step."}, {"for": ["H₃O⁺ (hydrolysis)"], "about": "H₃O⁺ has to stay beside the bond, and one of its own few waters attacks, so its barrier is probably higher than in a bath. "}], "members": [{"member": "water", "ωB97M-V": 32.4, "PBE0-D3(BJ)": 36.6, "r²SCAN-D4": 29.0, "LC-ωPBE-D3(BJ)": 38.3, "CCSD(T)": 40.8, "ωB97M-V in C-PCM": 39.6}, {"member": "OH⁻", "ωB97M-V": 36.6, "PBE0-D3(BJ)": 40.6, "r²SCAN-D4": 33.6, "LC-ωPBE-D3(BJ)": 41.7, "CCSD(T)": 44.3, "ωB97M-V in C-PCM": 37.0}, {"member": "H₃O⁺ (hydrolysis)", "PBE0-D3(BJ)": 53.9, "r²SCAN-D4": 45.5, "LC-ωPBE-D3(BJ)": 53.7, "CCSD(T)": 66.9, "ωB97M-V in C-PCM": 68.6}, {"member": "HF", "ωB97M-V": 25.5, "PBE0-D3(BJ)": 28.4, "r²SCAN-D4": 21.2, "LC-ωPBE-D3(BJ)": 27.2, "CCSD(T)": 30.0, "ωB97M-V in C-PCM": 35.2}, {"member": "F⁻", "ωB97M-V": 41.4, "PBE0-D3(BJ)": 43.9, "r²SCAN-D4": 36.5, "LC-ωPBE-D3(BJ)": 46.7, "CCSD(T)": 46.4, "ωB97M-V in C-PCM": 42.5}, {"member": "HF₂⁻", "ωB97M-V": 33.1, "PBE0-D3(BJ)": 37.5, "r²SCAN-D4": 27.8, "LC-ωPBE-D3(BJ)": 40.5, "ωB97M-V in C-PCM": 33.4}, {"member": "H₃PO₄", "ωB97M-V": 38.5, "PBE0-D3(BJ)": 46.9, "r²SCAN-D4": 37.1, "LC-ωPBE-D3(BJ)": 38.4, "ωB97M-V in C-PCM": 48.9}]}, {"quantity": "the free energy of the whole reaction with the neutral reagent, between separate molecules with no explicit water at 25 °C, in kJ/mol", "methods_and_checks": ["Each cluster is a free molecule, whose name gives the bond that breaks after a dash, or as atoms 1 and 2 of its SMILES, and one step's rate isn't a film's etch rate. The functionals' values are def2-TZVPD single points by PySCF 2.15.1, in SMD water unless another continuum is named, on B3LYP-D4's structures, which a learned potential proposed, and with B3LYP-D4's vibrations. Any CCSD(T) is Psi4 1.11's DLPNO, with MP2's correction to the basis limit and ωB97M-V's solvation. The separate reactants are the cluster alone, and the etchant with its waters, each at 1 mol/L but for water, which is pure.", "Against eight measured equilibria, ωB97M-V's net reactions are 28 kJ/mol (109%) too favourable for the four in which HF replaces a borate's OH, and 6 (47%) off on average for the rest.", {"for": ["HF"], "about": "Against the NBS tables (Wagman et al., J. Phys. Chem. Ref. Data 11, Suppl. 2, 1982), ωB97M-V in SMD hydrates a lone HF 14 kJ/mol (43%) too weakly, and a water 4 kJ/mol (16%) too strongly, which by itself makes the side with HF too high."}], "members": [{"member": "water", "ωB97M-V": 1.5, "PBE0-D3(BJ)": 1.7, "r²SCAN-D4": 0.1, "LC-ωPBE-D3(BJ)": 3.7, "CCSD(T)": 4.0, "ωB97M-V in C-PCM": 2.2}, {"member": "HF", "ωB97M-V": -10.3, "PBE0-D3(BJ)": -9.0, "r²SCAN-D4": -14.7, "LC-ωPBE-D3(BJ)": -5.9, "CCSD(T)": -10.4, "ωB97M-V in C-PCM": -7.1}, {"member": "H₃PO₄", "ωB97M-V": 25.9, "PBE0-D3(BJ)": 25.7, "r²SCAN-D4": 24.9, "LC-ωPBE-D3(BJ)": 26.6, "CCSD(T)": 26.6, "ωB97M-V in C-PCM": 27.4}], "agreement": {"margin": 4.0, "all methods": {"on_each_member's_sign": {"agree": 2, "disagree": 0, "too_close_to_tell": 1}, "on_each_pair's_order": {"agree": 3, "disagree": 0}}, "PBE0-D3(BJ) against ωB97M-V": {"on_each_member's_sign": {"agree": 2, "disagree": 0, "too_close_to_tell": 1}, "on_each_pair's_order": {"agree": 3, "disagree": 0}, "mean_difference": 0.433, "mean_absolute_difference_as_percent_of_the_mean_size": 4.5, "mean_absolute_difference_in_changes_between_members_as_percent_of_their_mean_size": 4.1}, "r²SCAN-D4 against ωB97M-V": {"on_each_member's_sign": {"agree": 2, "disagree": 0, "too_close_to_tell": 1}, "on_each_pair's_order": {"agree": 3, "disagree": 0}, "mean_difference": -2.27, "mean_absolute_difference_as_percent_of_the_mean_size": 18.0, "mean_absolute_difference_in_changes_between_members_as_percent_of_their_mean_size": 9.4}, "LC-ωPBE-D3(BJ) against ωB97M-V": {"on_each_member's_sign": {"agree": 2, "disagree": 0, "too_close_to_tell": 1}, "on_each_pair's_order": {"agree": 3, "disagree": 0}, "mean_difference": 2.43, "mean_absolute_difference_as_percent_of_the_mean_size": 19.4, "mean_absolute_difference_in_changes_between_members_as_percent_of_their_mean_size": 10.2}, "CCSD(T) against ωB97M-V": {"on_each_member's_sign": {"agree": 2, "disagree": 0, "too_close_to_tell": 1}, "on_each_pair's_order": {"agree": 3, "disagree": 0}, "mean_difference": 1.03, "mean_absolute_difference_as_percent_of_the_mean_size": 8.8, "mean_absolute_difference_in_changes_between_members_as_percent_of_their_mean_size": 7.2}, "ωB97M-V in C-PCM against ωB97M-V": {"on_each_member's_sign": {"agree": 2, "disagree": 0, "too_close_to_tell": 1}, "on_each_pair's_order": {"agree": 3, "disagree": 0}, "mean_difference": 1.8, "mean_absolute_difference_as_percent_of_the_mean_size": 14.3, "mean_absolute_difference_in_changes_between_members_as_percent_of_their_mean_size": 6.9}}}]}